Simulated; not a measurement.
{"formula": "BaCaMg2Rh", "space_group": "P4/mmm", "property": "magnetic moments under pressure", "method": {"name": "r²SCAN, from cells of slightly less and more volume with the shape and atoms relaxed, at 0 K", "program": "dft", "known_error": "In our tests of r²SCAN on three strongly magnetic metals, the net moment's fall with pressure was within 12% of the measured one in two of them, but three times too small in YFe₂, and in 29 crystals whose d ln m/d ln V was 1 or more, another meta-GGA found no magnetic order in half, and typically differed by a factor of two in the rest."}, "caution": "The crystal's structure or ground state is in some doubt; see the notes after the results.", "structure": {"cell": {"a": 5.264, "c": 5.339}, "sites": [["Ba", "1a", 0, 0, 0], ["Ca", "1c", 0.5, 0.5, 0], ["Mg", "2e", 0, 0.5, 0.5], ["Rh", "1d", 0.5, 0.5, 0.5]], "relaxed_in": "r²SCAN", "starting_structure": "a calculated one from the Alexandria database"}, "values": {"log_moment_slope_with_log_volume": -0.42, "hydrostatic_bulk_modulus_GPa": 36.3}, "ground_state": {"method": "r²SCAN", "program": "dft", "energy_above_hull_meV_per_atom": 65, "magnetic_order": "antiferromagnetic"}, "notes_on_the_results": {"notes": ["With 2% less and more volume (steps of 0.02 in ln V), and the shape and atoms relaxed, in the same magnetic order, the pressure changes by +0.75 and −0.70 GPa, which is a bulk modulus of 36.3 GPa. Each 1% of volume changes a by 0.36% and c by 0.29%.", "The integral of the spin density's size, which is 0.11 μB per atom, changes by +0.75% when squeezed and by −0.91% when stretched, so d ln m/d ln V is −0.42.", "The remaining notes are on the crystal's structure and ground state.", "Only some starts reach its moments, and DFT often gives such a metal moments that the real one lacks, so this one's may not be real."]}, "run_times": {"this_property": ["r²SCAN relaxation in a fixed cell, 6 runs (10 atoms, 294 k-points, spin-polarised, 1 step): 38 to 60 s each on 16 vCPUs (Intel Xeon), summing to 4.7 min."]}}